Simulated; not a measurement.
{"formula": "Cd8Te7Se", "space_group": "F-43m", "property": "barrier to an atom's migration", "of": {"atom": "Se", "mechanism": "interstitial", "path": "the easiest"}, "method": {"name": "HSE06 in a supercell, on paths from nudged elastic bands in the learned potential PET-MAD", "program": "The DFT code, with UPET 0.3.1 and ASE 3.30 for the paths", "known_error": "In our tests on 21 barriers of charged defects in insulators, nearly all of them vacancies, HSE06 missed the measured one by 0.16 eV on average and was too low in 17, where r²SCAN missed by 0.13 eV; none of those defects was neutral."}, "notes": ["The barrier is the least energy, above the lowest form of one isolated interstitial, at which the hops that were found join into an endless path. The energy to make the interstitial, its binding to other defects, and zero-point motion are left out.", "The supercell has 64 atoms and repeats every 12.9 Å, with the crystal's lattice held. The supercell is neutral, but its interstitial may pass charge to the crystal's bands, and a real one may be charged. The lattice is r²SCAN+rVV10's, and HSE06's own could give another barrier. Nothing is added to HSE06 for the dispersion forces that the ground state's method has.", "The potential's own values, the hops' lengths, the neighbours at the saddle and the size corrections come from structures that the learned potential PET-MAD relaxed and DFT didn't. The potential was trained on r²SCAN.", "Each energy has its own size correction, for the strain between the defect and its periodic copies, which the potential finds in a cell of 256 atoms.", "HSE06 samples the supercell's whole zone with a mesh of 4 k-points.", "The atoms may move in turn, so at the saddle the one that moves farthest needn't be in the bottleneck.", "For such a defect a potential can be much farther from DFT than for a simple ion in a salt.", "Fixed settings of the search for hops, unless a run says otherwise: BFGS relaxes the defect's forms to 0.015 eV/Å or for 150 steps, whichever comes first. A band starts with 5 to 9 images between its ends, and has springs of 1 eV/Å² and the improved tangent. FIRE moves it to 0.3 eV/Å or for 25 steps, and then, with its top image climbing and looser limits for the others, to 0.04 eV/Å or for 80 steps. A band that passes a resting place is split there. A top image that hasn't settled is then moved on its own, by BFGS. A hop is given up if its ends relax to other places, if over 0.12 eV/Å is left on its top image, or if an atom jumps over 2.2 Å between images. In a larger cell BFGS relaxes each form and saddle to 0.01 eV/Å or for 110 steps, with a saddle kept from moving along its band. Any band still running 120 minutes into the search is stopped, and so is any relaxation at 180 minutes.", "Fixed settings of DFT's correction of a hop: it takes up to 10 quasi-Newton steps, which start from the potential's force constants and move no atom over 0.2 Å. They end once the next is predicted to change the energy by under 0.02 eV, or 0.06 after the last that is allowed, and that change is added. A saddle whose first forces reach 0.15 eV/Å (rms) is also tested by a step off it, if any step is left. HSE06 takes its own such steps after the semilocal functional's, from that one's geometry and force constants wherever it has settled the cell.", "The values leave out spin–orbit coupling.", "The remaining notes are on the crystal's structure and ground state.", "Without spin–orbit coupling, a narrow gap in r²SCAN+rVV10 of a compound of Sb, Te, Hg or Tl can be too wide as well as too narrow.", "With spin–orbit coupling a gap in r²SCAN+rVV10 is usually too narrow, so it needn't be nearer the real one than the gap without."], "caution": "Some of these results are doubtful; see the notes after them.", "structure": {"cell": {"a": 12.931}, "sites": [["Cd", "16e", 0.1254, 0.1254, 0.1254], ["Cd", "16e", 0.6201, 0.6201, 0.6201], ["Te", "4a", 0, 0, 0], ["Te", "24g", 0.5011, 0.25, 0.25], ["Se", "4b", 0.5, 0.5, 0.5]], "relaxed_in": "r²SCAN+rVV10", "starting_structure": "an ordered model of a disordered alloy, made by putting other elements into a structure from the Materials Project or the Crystallography Open Database and relaxing it with the learned potential PET-OMat"}, "values": {"barrier_eV": 0.46, "hops_calculated_in_DFT": [{"between": "form B and form B", "length_Å": 2.49, "direction": "along ⟨110⟩", "saddle_above_the_lowest_form_eV": 0.41}, {"between": "form A and form B", "atoms_move_by_Å": [2.21, 1.27], "saddle_above_the_lowest_form_eV": 0.46}], "neighbours_of_the_atom_that_moves_farthest": {"at_the_limiting_saddle": "1 Te at 2.51 Å and 2 Cd at 2.63 Å", "nearest_other_atom_there": "Se at 3.54 Å"}, "size_correction_in_the_barrier_eV": -0.02, "by_the_learned_potential_alone": {"barrier_eV": 0.42, "energies_along_the_limiting_hop_without_size_correction_eV": [0.0, 0.06, 0.28, 0.35, 0.23, 0.29, 0.44, 0.29, 0.2], "limiting_hop_bows_by_Å": 0.6}}, "ground_state": {"method": "r²SCAN+rVV10", "program": "dft", "energy_above_hull_meV_per_atom": 7, "magnetic_order": "none"}, "notes_on_the_results": {"notes": ["As the potential relaxes it, without DFT, the interstitial can rest in several forms. Form A is a pair of Se atoms 2.37 Å apart, in place of one on a site of Se. Form B, which is 0.21 eV higher, is at (0.21, 0.34, 0.05), with 1 Te at 2.58 Å and 2 Cd at 2.61 to 2.69 Å (1 atom of Te has moved 1.3 Å). Form C, which is 0.21 eV higher, is at (0.28, 0.56, 0.15), with 1 Te at 2.57 Å and 2 Cd at 2.59 to 2.77 Å (1 atom of Te has moved 1.2 Å).", "The path passes a resting place that DFT didn't calculate, and that the potential, on a structure that it alone relaxed, puts within 0.23 eV of the lowest form. If DFT had it lower than that form, the barrier would be higher by the difference. For the lowest interstitial, the limiting saddle and the other saddle, DFT's energy is that of a structure which the potential relaxed and DFT didn't, since DFT's forces on it were already small. The path that was followed crosses the crystal along ⟨110⟩. With other hops, which only the potential followed here and puts no higher than the limiting one, a path crosses the crystal in all three directions.", "In the potential, and before any correction for the cell's size, the limiting hop has a resting place on the way, 0.21 eV below the saddle.", "For comparison, r²SCAN+rVV10 by the DFT code puts the limiting saddle 0.42 eV above the same form of the interstitial, with the same correction for the cell's size, where HSE06 has 0.46. The semilocal functional's forces were already small for the interstitial and the saddle, which it left as the potential had relaxed them.", "The interstitial and the saddle were both started with a spin, and ended with none.", "On the interstitial and the saddle as the potential had relaxed them, HSE06 found forces of 0.03 and 0.04 eV/Å (rms), so small that the gain from relaxing was only estimated.", "HSE06's barrier was sought only for the easiest path. In the semilocal functional, the easiest path takes 0.42 eV, and joining hops into one network in all three directions takes 0.42 eV, by a calculation that rests partly on structures which only the potential relaxed.", "In the supercell the potential has 0.44 eV for the saddle that limits its own easiest path, and on the same structures, with no atom moved, a second potential, PET-OMat, has 0.41 eV.", "The search follows a limited number of forms and hops, and can miss a lower path. Of 17 candidate hops, 11 were followed to a saddle, and 2 of those proved to be several hops in a row.", "The remaining notes are on the crystal's structure and ground state.", "The ground state's band edges weren't searched for again with spin–orbit coupling, so its gap with that may be too wide."]}, "run_times": {"this_property": ["HSE06 single point (16 atoms, 2×2×2 k-mesh): 11 s on 16 vCPUs (AMD EPYC).", "HSE06 single point, 3 runs (65 atoms, 4 k-points, spin-polarised): 7.1 to 12 min each on 32 vCPUs (Intel Xeon), summing to 27 min.", "r²SCAN+rVV10 single point (16 atoms, 2×2×2 k-mesh): 20 s on 4 vCPUs (Intel Xeon).", "r²SCAN+rVV10 single point, 3 runs (65 atoms, 4 k-points, spin-polarised): 57 to 61 s each on 16 vCPUs (AMD EPYC), summing to 2.9 min.", "The learned potential PET-MAD, relaxations and nudged elastic bands for an interstitial's hops (65 atoms, at least 11 paths, minima and saddles relaxed again with 257 atoms): 13 min on 16 vCPUs (AMD EPYC).", "The learned potential PET-MAD, finite-difference Hessian to precondition DFT's steps, 3 runs (65 atoms): 48 to 50 s each on 4 vCPUs (AMD EPYC), summing to 2.5 min.", "Together these used 19 vCPU-hours."]}}